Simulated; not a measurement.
{"property": "capture of carriers at a defect's level", "host": "monoclinic HfO₂", "formula": "HfO2", "space_group": "P2_1/c", "defect": "Sn on a site of Hf", "symbol": "Sn_Hf", "level": "(-1/-2)", "series": ["Capture at the levels of Sn_Hf in monoclinic HfO₂", "Capture at the (-1/-2) level of Sn_Hf in monoclinic HfO₂, alone and with a neighbouring defect", "Capture at the (-1/-2) level of defects on a site of Hf in monoclinic HfO₂", "Capture at the (-1/-2) level of Sn on a cation's site, in several hosts"], "method": "Every value is calculated by DFT, and not measured, in our plane-wave PAW DFT code. Each is under its method's name: the screened hybrid HSE06; DD-r²SCAN, which is r²SCAN with a share of 1/ε∞ = 0.22 of unscreened exact exchange; the middle-range hybrid HISS; or plain r²SCAN, whose gap is too narrow. The cell has 144 sites, on r²SCAN's lattice, with one mean-value k-point and smooth cutoffs centred on 510 eV (HSE06 and HISS) and 540 eV (DD-r²SCAN and r²SCAN). Each charge's start came from a search of many sites, shapes and spins in r²SCAN and HSE06, on an earlier build. HSE06 relaxed those starts. To find two states that a downhill path joins, one charge's structure is then given the other charge and relaxed. Each method relaxed both states at those spins, and followed each along the line through the minima, with closed shells kept unpolarised. Lower electronic states were searched for at both minima's structures, and not at the other points. The points take a looser SCF tolerance than the default, which moved a test's energy by under 0.2 meV. Where the carrier leaves its orbital on the defect, the difference of the two curves is extended as a straight line. Levels have Kumagai and Oba's correction (Phys. Rev. B 89, 195205), and count from that method's own band edges. The ions beyond the cell are added, as a second vibration that a point charge displaces, to the relaxation energies, Huang–Rhys factors, light, barriers and cross-sections. Cross-sections follow Alkauskas, Yan and Van de Walle (Phys. Rev. B 90, 075202), on each method's anharmonic curves. All take HSE06's electron–phonon coupling with the bands within 26 meV of the edge, uncorrected for the cell's charge, and a point charge's Sommerfeld factor at HSE06's harmonic mean mass. That analysis is by our own code. There is no spin–orbit coupling, dispersion term, vibrational entropy or narrowing of the gap by vibrations.", "lab_check": {"result": "This kind missed most of the marks that were set before it was compared with measurements. Only its levels passed. The figures are HSE06's, mostly for Si, Ge and GaN, and no gate oxide or silicon nitride was checked.", "levels": "Passed in HSE06 and DD-r²SCAN, and missed in the other two. 55 of 57 were found, and missed by 0.13 eV on average (10% of the gap), and by up to 0.67. DD-r²SCAN's missed by 0.13, HISS's by 0.18 and r²SCAN's by 0.28. Differences within a host missed by 0.14 eV, which is 90% of their mean size, though those over 0.2 eV had the right sign in 93% of pairs. The only three in oxides (Ga₂O₃ and ZnO) were all about 0.4 eV too shallow (34 to 71% of their depth). HSE06's gaps of GaN and AlN are 8% too narrow, and the other hybrids' 5 to 16% too wide. Oxides' gaps may be further off.", "relaxation_energies": "Missed. 20 were too large by 0.17 eV on average (53% of the measured mean), as an offset and not a factor, and the other hybrids' were larger still. In GaN about 0.07 eV of that comes from how the measured ones are defined. Changes within a host were good to 28%, and those over 0.1 eV had the right sign in 96% of pairs. Ten phonon energies were 37% too low, largely as they leave out the ions beyond the cell.", "light": "Missed. All 16 energies were too low, by 0.45 eV on average (17%; DD-r²SCAN's missed by 12% and HISS's by 11%) and by up to 1.3 in ZnO, though changes over 0.2 eV within a host all had the right sign. Ten widths in GaN were within 11% on average, but their order was unreliable.", "cross_sections": "Missed badly. 30 of 44 got a value. The 16 that release under three times their relaxation energy were off by a median factor of 10, and by up to 10⁵. The other 14 were off by a median factor of about 6,000, and by up to 10¹⁰ or more, nearly all too low, as were all 7 at attractive centres.", "barriers": "Missed. The cross-sections' own had a value for only 11, which missed by 0.02 eV on average, or as much as their size. Of the 16 classical barriers on the curves, 8 were under 0.1 eV, and the rest were 0.12 to 2.3 eV. So a high barrier or a small cross-section here doesn't show that the real capture is slow."}, "known_error": "A random sample, of 69 levels of 25 defects, was repeated in HSE06 in a cell about twice as large, at one k-point. In gaps over 2 eV the levels moved by 0.3% of the gap on average, the relaxation energies by 1.5% of their mean and the barriers by 5% of theirs. In narrower gaps those were 1.3%, 7% and 27%, the last mostly in a few cases. Cross-sections typically moved under twofold, but at worst by over 10⁵ (in Ge). By the later, fuller set of those repeats, about one in nine distances between the minima, and one in seven Huang–Rhys factors, moved by 10% or more. Searching 26 crossings in all coordinates changed their barriers by about 20% of their mean, and lowered 5 by over 0.1 eV. In a small cell, VASP's HSE06 repeated 172 sums of the two relaxation energies to 0.3% of their mean in the wider gaps, and to 0.5% in the narrower. In one more it ended in another electronic state, and was 55% higher. A barrier that rests on an extended curve is rough. Searching 61 defects again, with three times the random moves, found a lower state at 7 of their 183 stable charges (4%).", "definitions": "Q is the mass-weighted distance along the straight line from the higher charge's minimum (x = 0) to the lower's (x = 1). A charge's relaxation energy is its energy at the other's structure above its own minimum. Its phonon energy is from the cell's curvature along Q about that minimum, and its Huang–Rhys factor counts the phonons in its relaxation. A barrier on the curves is the least classical energy at which the two states meet, with the carrier at its band's edge. Tunnelling or a crossing off the line can make a real activation energy far lower, and a repulsive centre's field adds to it. Marcus's is (released − λ)²/4λ, for the mean relaxation energy λ, where the two are within twofold. A capture is inverted if it releases more than the final charge's relaxation energy. Light's energies are vertical ones, between the level and that band's edge. They're given where they lie in the gap and both charges keep the carrier on the defect, and don't show that it glows. A width is at half height, for a Gaussian. It takes one vibration along the line for all those in the cell, and so is narrower than they would give wherever soft and stiff ones both take part. A cross-section is for direct capture by many phonons alone, into one final structure, and is the coefficient over √(3kT/m), with the density-of-states mass. It leaves out capture through excited or hydrogen-like states, other vibrations, Auger capture and light, so a real one can be far larger. The carrier is taken to be in its band, though many oxides trap holes by themselves. A host's atom between the sites, with an empty site beside it, has sometimes just swung aside by about 1 Å, with its bonds whole. A small v is a vacancy.", "notes_with_values_in_HSE06_unless_they_name_another_method": ["In this host HSE06 traps a hole with no defect, about 0.11 eV from its band's edge. So a defect binds one only by as much as its level is deeper than that.", "Some of these results are doubtful; see the notes after them."], "band_gap_eV": {"HSE06": 5.72, "DD-r²SCAN": 6.58, "HISS": 6.58, "r²SCAN": 4.59}, "level_above_valence_band_eV": {"HSE06": 4.34, "DD-r²SCAN": 4.89, "HISS": 5.04, "r²SCAN": 3.63}, "distance_between_the_minima_u½Å": {"HSE06": 1.99, "DD-r²SCAN": 2.09, "HISS": 2.06, "r²SCAN": 2.0}, "longest_move_of_an_atom_Å": {"HSE06": 0.18, "DD-r²SCAN": 0.19, "HISS": 0.19, "r²SCAN": 0.18}, "part_of_each_relaxation_energy_from_ions_beyond_the_cell_eV": 0.28, "states": [{"charge": -1, "net_spin_μB": 1, "structure_in_HSE06": "One Sn lies on a 7-fold site of Hf, with 7 O at 2.06 to 2.50 Å.", "relaxation_energy_eV": {"HSE06": 1.18, "DD-r²SCAN": 1.24, "HISS": 1.29, "r²SCAN": 1.1}, "phonon_energy_meV": {"HSE06": 45, "DD-r²SCAN": 44, "HISS": 46, "r²SCAN": 42}, "Huang_Rhys_factor": {"HSE06": 23.0, "DD-r²SCAN": 25.0, "HISS": 25.0, "r²SCAN": 23.0}}, {"charge": -2, "net_spin_μB": 0, "structure_in_HSE06": "One Sn lies on a 7-fold site of Hf, with 7 O at 2.13 to 2.60 Å.", "relaxation_energy_eV": {"HSE06": 1.11, "DD-r²SCAN": 1.17, "HISS": 1.24, "r²SCAN": 0.99}, "phonon_energy_meV": {"HSE06": 42, "DD-r²SCAN": 42, "HISS": 43, "r²SCAN": 40}, "Huang_Rhys_factor": {"HSE06": 23.0, "DD-r²SCAN": 25.0, "HISS": 25.0, "r²SCAN": 21.0}}], "electron_capture": {"reaction": "Sn_Hf(-1) + e⁻ → Sn_Hf(-2)", "centre": "repulsive", "energy_released_eV": {"HSE06": 1.38, "DD-r²SCAN": 1.69, "HISS": 1.53, "r²SCAN": 0.95}, "barrier_on_the_curves_eV": {"HSE06": 0.02, "DD-r²SCAN": 0.08, "HISS": 0.02, "r²SCAN": 0.0}, "Marcus's_barrier_eV": {"HSE06": 0.01, "DD-r²SCAN": 0.05, "HISS": 0.01, "r²SCAN": 0.0}, "emitted_light_eV": {"HSE06": 0.27, "DD-r²SCAN": 0.52, "HISS": 0.3}, "absorbed_light_that_frees_the_carrier_eV": {"HSE06": 2.56, "DD-r²SCAN": 2.93, "HISS": 2.83, "r²SCAN": 2.06}, "direct_multiphonon_cross_section_at_300_K_cm²": {"HSE06": 1.6e-16, "DD-r²SCAN": 4.9e-17, "HISS": 1.5e-16, "r²SCAN": 2.5e-16}, "its_range_among_the_hybrids_in_decades": 0.5, "in_HSE06": {"coupling_eV_per_u½Å": 0.05, "coupling_taken_at": "Sn_Hf(-2)", "Sommerfeld_factor_at_300_K": 0.009, "coefficient_at_300_K_cm³_per_s": 1.5e-09, "cross_section_cm²": {"150 K": 3.7e-17, "450 K": 3e-16}, "its_activation_energy_near_300_K_eV": 0.05}}, "hole_capture": {"reaction": "Sn_Hf(-2) + h⁺ → Sn_Hf(-1)", "centre": "attractive", "energy_released_eV": {"HSE06": 4.34, "DD-r²SCAN": 4.89, "HISS": 5.04, "r²SCAN": 3.63}, "barrier_on_the_curves_eV": {"HSE06": "over 2.5", "DD-r²SCAN": "over 2.5", "HISS": "over 2.5"}, "Marcus's_barrier_eV": {"HSE06": 2.23, "DD-r²SCAN": "over 2.5", "HISS": "over 2.5", "r²SCAN": 1.6}, "emitted_light_eV": {"HSE06": 3.16, "DD-r²SCAN": 3.65, "HISS": 3.75, "r²SCAN": 2.53}, "its_width_at_0_K_eV": {"HSE06": 0.58, "DD-r²SCAN": 0.59, "HISS": 0.6, "r²SCAN": 0.56}, "absorbed_light_that_frees_the_carrier_eV": {"HSE06": 5.45, "DD-r²SCAN": 6.06, "HISS": 6.28}, "doubts_on_the_cross_section": "In HSE06 the capture releases over three times its relaxation energy, where one vibration gives far too little, and other routes usually take over. An attractive centre often captures much faster through its hydrogen-like states.", "direct_multiphonon_cross_section_at_300_K_cm²": {"HSE06": "under 1e-24", "DD-r²SCAN": "under 1e-24", "HISS": "under 1e-24", "r²SCAN": "under 1e-24"}, "in_HSE06": {"coupling_eV_per_u½Å": 0.0029, "coupling_taken_at": "Sn_Hf(-1)", "Sommerfeld_factor_at_300_K": 30.0}}, "agreement_between_methods": {"the_level_lies": {"in the gap's upper half": "HSE06, DD-r²SCAN, HISS and r²SCAN"}, "the_lower_barrier_on_the_curves_is": {"the electron's": "HSE06, DD-r²SCAN, HISS and r²SCAN"}, "the_electron's_capture_is": {"inverted": "HSE06, DD-r²SCAN and HISS", "not inverted": "r²SCAN"}, "the_hole's_capture_is": {"inverted": "HSE06, DD-r²SCAN, HISS and r²SCAN"}, "range_of_λ_among_the_hybrids_as_percent_of_its_mean": 10}, "atoms_in_HSE06": {"orbital_that_takes_the_carrier": "By Löwdin's projections at x = 0.5 and one k-point, which can make like atoms differ, it has 51% on Sn1 (mostly s) and 6% on O4 (mostly p), and 2% on the half of the atoms that is furthest from the defect.", "bonds_and_near_distances_that_change_most_Å_from_-1_to_-2": ["O6–Sn1 2.362 → 2.562", "O5–Sn1 2.357 → 2.541", "O4–Sn1 2.308 → 2.473", "O3–Sn1 2.149 → 2.251", "O7–Sn1 2.505 → 2.603", "Hf1–O4 2.157 → 2.076"], "columns": "atom | place at x = 0, in Å from the defect's middle | move to x = 1, in Å | moments at x = 0 and 1, in μB | Bader charges likewise", "nearest_atoms": ["Sn1 | 0.00 0.00 0.00 | -0.04 -0.01 0.03 | 0.40 0.00 | 2.10 1.55", "O1 | -1.74 -1.06 -0.27 | -0.13 0.03 -0.01 | 0.06 0.00 | -1.35 -1.36", "O2 | -1.08 1.60 0.78 | -0.02 0.10 0.01 | 0.06 0.00 | -1.35 -1.35", "O3 | -0.68 0.70 -1.92 | -0.02 0.02 -0.08 | 0.04 0.00 | -1.35 -1.36", "O4 | 0.80 -1.52 1.54 | 0.09 -0.11 0.12 | 0.08 0.00 | -1.38 -1.39", "O5 | 1.25 -1.60 -1.20 | 0.12 -0.09 -0.05 | 0.05 0.00 | -1.39 -1.38", "O6 | 1.75 1.21 -1.02 | 0.11 0.08 -0.09 | 0.05 0.00 | -1.40 -1.40", "O7 | 1.31 1.16 1.79 | 0.04 0.05 0.07 | 0.04 0.00 | -1.39 -1.40", "Hf1 | -0.32 -2.98 2.65 | 0.01 0.00 0.01 | 0.01 0.00 | 2.77 2.76"]}, "curves_in_HSE06": {"columns": "x | Q in u½Å | the cell's energy in eV above its own minimum, of Sn_Hf(-1) | of Sn_Hf(-2). Brackets mark a point that the curve leaves out, as one charge's electrons are changing their state there or before it, and a dash one that wasn't obtained.", "points": ["-2.31 | -4.59 | 4.126 | –", "-1.31 | -2.60 | 1.245 | (2.920)", "-0.80 | -1.60 | 0.574 | (2.230)", "-0.39 | -0.77 | 0.141 | 1.497", "0.00 | 0.00 | 0.000 | 0.827", "0.25 | 0.50 | 0.058 | 0.475", "0.50 | 0.99 | 0.231 | 0.213", "0.75 | 1.49 | 0.512 | 0.053", "1.00 | 1.99 | 0.894 | 0.000", "1.40 | 2.79 | 1.708 | 0.138", "1.85 | 3.67 | 2.841 | 0.591", "2.32 | 4.60 | 4.266 | 1.386", "2.83 | 5.61 | 6.019 | 2.581"]}, "host_crystal": {"primitive_cell_Å": ["5.1136 0.0000 -0.0068", "0.0000 5.1816 0.0000", "-0.8647 0.0000 5.2237"], "supercell_matrix": [[-1, 2, -1], [1, 2, 1], [2, -1, -1]], "nearest_image_Å": 12.4, "means_over_directions_in_r²SCAN": {"optical_permittivity": 4.55, "static_permittivity": 17.6, "mean_longitudinal_optical_phonon_meV": 83}, "masses_of_one_band_and_valley_in_HSE06": {"electron": {"density_of_states": 1.6, "harmonic_mean": 1.3}, "hole": {"density_of_states": 3.1, "harmonic_mean": 2.7}}}, "notes_on_the_results": {"notes_with_values_in_HSE06_unless_they_name_another_method": ["Sn_Hf(-1) is never the lowest charge (a negative U), by at least 0.22 eV: 0 and -2 are equal at 4.56 eV from the valence band's edge."]}, "run_times": ["HSE06 relaxation and search for lower electronic states in our DFT code, 3 runs (144 atoms): 28 to 34 s each on one H200.", "HSE06 in our DFT code: both charges' relaxations, the points of both curves, and the searches for lower electronic states (144 atoms): 228 s on one H100.", "HSE06 relaxation of the perfect supercell, and band edges in the primitive cell, in our DFT code (144 atoms): 19 s on one H200.", "HSE06 electron–phonon couplings with the band edges in our DFT code (144 atoms): 144 s on one H200.", "DD-r²SCAN in our DFT code: both charges' relaxations, the points of both curves, and the searches for lower electronic states (144 atoms): 254 s on one H200.", "DD-r²SCAN relaxation of the perfect supercell, and band edges in the primitive cell, in our DFT code (144 atoms): 17 s on one H200.", "HISS in our DFT code: both charges' relaxations, the points of both curves, and the searches for lower electronic states (144 atoms): 299 s on one H200.", "HISS relaxation of the perfect supercell, and band edges in the primitive cell, in our DFT code (144 atoms): 49 s on one H200.", "r²SCAN in our DFT code: both charges' relaxations, the points of both curves, and the searches for lower electronic states (144 atoms): 611 s on 32 vCPUs (AMD EPYC).", "r²SCAN relaxation of the perfect supercell, and band edges in the primitive cell, in our DFT code (144 atoms): 20 s on 32 vCPUs (AMD EPYC)."]}